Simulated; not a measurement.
{"formula": "BaTa2O6", "space_group": "P4/mmm", "property": "electric field gradients and quadrupole couplings", "method": {"name": "r²SCAN", "program": "dft", "known_error": "In our tests on 74 crystals, 83 quadrupole couplings of various elements lay typically 10% from the measured ones, and within 25% four times in five, though small ones can be far off."}, "notes": ["The gradients are for atoms at rest. Vzz is the tensor's principal value of largest size. A coupling is the size of eQVzz/h, for the isotope's tabulated quadrupole moment Q (Stone, IAEA, INDC(NDS)-0833, 2021). A site's number counts its element's sites in the structure's order.", "Spin–orbit coupling is left out, which can move the gradients at and beside Ta. In our tests it moved some heavy elements' by next to nothing, and Bi's in Bi₂Se₃ by over half.", "The remaining notes are on the crystal's structure and ground state.", "The gap in r²SCAN is typically 20 to 30% too narrow, by our tests."], "values": {"sites": {"Ba": {"Vzz_1e21_V_per_m2": -0.22, "asymmetry": 0.0, "isotope": "137Ba", "quadrupole_coupling_size_MHz": 1.25, "highest_NQR_line_MHz": 0.624}, "Ta": {"Vzz_1e21_V_per_m2": 4.38, "asymmetry": 0.0, "isotope": "181Ta", "quadrupole_coupling_size_MHz": 336, "highest_NQR_line_MHz": 72.0}, "O1": {"Vzz_1e21_V_per_m2": 4.21, "asymmetry": 0.0, "Vzz_axis": "along c (towards a neighbouring Ta)", "isotope": "17O", "quadrupole_coupling_size_MHz": 2.61, "highest_NQR_line_MHz": 0.782}, "O2": {"Vzz_1e21_V_per_m2": 1.62, "asymmetry": 0.0, "Vzz_axis": "along c (towards a neighbouring Ta)", "isotope": "17O", "quadrupole_coupling_size_MHz": 1.0, "highest_NQR_line_MHz": 0.3}, "O3": {"Vzz_1e21_V_per_m2": 2.89, "asymmetry": 0.07, "Vzz_axis": "at right angles to c (towards a neighbouring Ta)", "isotope": "17O", "quadrupole_coupling_size_MHz": 1.79, "highest_NQR_line_MHz": 0.537}}}, "structure": {"cell": {"a": 3.966, "c": 8.086}, "sites": [["Ba", "1a", 0, 0, 0], ["Ta", "2h", 0.5, 0.5, 0.265], ["O", "1c", 0.5, 0.5, 0], ["O", "1d", 0.5, 0.5, 0.5], ["O", "4i", 0, 0.5, 0.243]], "relaxed_in": "r²SCAN", "starting_structure": "a calculated one from the Open Quantum Materials Database"}, "ground_state": {"method": "r²SCAN", "program": "dft", "energy_above_hull_meV_per_atom": 56, "magnetic_order": "none"}, "notes_on_the_results": {"notes": ["By Löwdin's projections, O1's p orbital along the axis of Vzz holds 1.63 electrons, and the two across it 1.69 each on average; O2's p orbital along the axis of Vzz holds 1.59 electrons, and the two across it 1.65 each on average; O3's p orbital along the axis of Vzz holds 1.61 electrons, and the two across it 1.68 each on average. These counts move charge from anions to cations, so they compare only between sites with like neighbours, and to about 0.03 electron. In our tests an imbalance of under 0.2 electron followed the gradient poorly.", "The remaining notes are on the crystal's structure and ground state.", "The crystal lies 56 meV per atom above another structure of this formula, one built by analogy with a form of BaNb₂O₆, in space group Pbam."]}, "run_times": {"this_property": ["r²SCAN single point with electric field gradients (9 atoms, 294 k-points): 8 s on 4 vCPUs (AMD EPYC).", "r²SCAN single point (9 atoms, 294 k-points): 8 s on 4 vCPUs (AMD EPYC).", "Together these used 64 vCPU-seconds."]}}